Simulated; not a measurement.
{"formula": "Tl2Tm2PaS6", "space_group": "C2/m", "property": "relaxed structure and formation energy", "method": {"name": "r²SCAN+rVV10", "program": "our DFT code", "known_error": "On compounds of Pa to Cm in our tests, with or without rVV10, it missed over 50 measured formation enthalpies by 0.07 to 0.08 eV per atom and 147 volumes by 2.2% on average. Its competing phases and elements may have used any of our builds. Put on one zero, their energies agreed within 0.13 meV per atom in nine of ten, but about one magnetic run in fifty ended in another state."}, "notes": ["A learned potential took the relaxation's first steps, and DFT finished it. No distortion of lower symmetry was looked for, except any that an order of spins or orbitals brings, so the crystal may be unstable against one.", "The values with spin–orbit coupling rest on a further run, with no atom moved and the spins started along c. All the others leave it out. With Pa to Cm we haven't tested the coupling's effect on the formation energy against measurement, and it can differ much between functionals and between programs.", "The hull is built from a list of measured and predicted phases of these elements, in the same method. Most of those were relaxed by a learned potential and then loosely by DFT, which in a few left the potential's cell as it was.", "A label such as S1 counts that element's sites, in the structure's order.", "Our list of phases has no other structure of this formula, so none was compared.", "Few compounds of Pa have been made, so a missing competing phase is likelier than usual.", "Tm is calculated as trivalent, with its 4f electrons held in the core, so their moment and levels are left out. Its PAW file is pslibrary's, regenerated with an added f projector that was set by agreement with VASP.", "Holding 4f in the core leaves false steps in formation energy from one lanthanide to the next. The energy above the hull mostly cancels these steps. A frozen 4f shell overstates the lanthanides' contraction. In our r²SCAN tests against measured cells, insulators' volumes were typically 2% too large with Pr or Nd and 1 to 2% too small with Dy to Tm, against 0.5% too large with Y, La or Lu. Tm's empty 4f level may really lie below the conduction band, and narrow the gap.", "A partly filled 5f shell has several states in r²SCAN, and a calculation can end in one that is up to 0.1 eV per atom above the lowest, with another gap and another ranking of the magnetic orders.", "The moments on protactinium are the spins alone, without the orbital moment, which opposes the spin and is usually as large or larger. The real moments on protactinium, and their order, may be quite different, or they may vanish.", "Protactinium has no stable isotope, so this crystal is radioactive.", "In our tests on compounds of Th, Pa and U, spin–orbit coupling's change in the formation energy was up to 0.08 eV per atom more positive in VASP than in our DFT code.", "With spin–orbit coupling a gap in r²SCAN+rVV10 is usually too narrow, so it needn't be nearer the real one than the gap without.", "Its values with spin–orbit coupling are our DFT code's without it, plus the changes that VASP finds in r²SCAN, since our DFT code can't add it with our PAW files that hold 4f electrons in the core.", "r²SCAN+rVV10 can choose the wrong magnetic order, or give one to a crystal that really has none."], "caution": "Some of these results are doubtful; see the notes after them.", "structure": {"cell": {"a": 6.844, "b": 11.883, "c": 7.822, "beta": 107.02}, "sites": [["Tl", "4g", 0, 0.1668, 0], ["Tm", "4h", 0, 0.3335, 0.5], ["Pa", "2c", 0, 0, 0.5], ["S", "4i", 0.2702, 0, 0.3035], ["S", "8j", 0.2324, 0.1687, 0.6957]], "relaxed_in": "r²SCAN+rVV10", "before_relaxation": {"source": "a calculated one from the Alexandria database", "space_group": "C2/m", "cell": {"a": 6.888, "b": 11.944, "c": 7.958, "beta": 106.91}, "sites": [["Tl", "4g", 0, 0.1674, 0], ["Tm", "4h", 0, 0.3336, 0.5], ["Pa", "2c", 0, 0, 0.5], ["S", "4i", 0.2675, 0, 0.307], ["S", "8j", 0.2298, 0.1675, 0.6922]]}}, "values": {"formation_energy_eV_per_atom": -1.755, "energy_above_hull_meV_per_atom": 40, "band_gap_eV": 0.63, "gap_is_direct": false, "least_direct_gap_eV": 0.67, "density_g_per_cm3": 6.39, "volume_Å3_per_atom": 27.65, "magnetic_order_without_4f_moments": "ferromagnetic", "kind_of_order_is_decided_in_this_method": false, "net_moment_without_4f_moments_μB_per_formula_unit": 1.0, "formation_energy_with_spin_orbit_eV_per_atom": -1.718, "band_gap_with_spin_orbit_eV": 0.48, "dimensions_of_bonding": 3, "is_polar": false, "nearest_neighbours_Å": {"Tm–S": 2.7, "Pa–S": 2.73, "Tl–S": 3.21}, "neighbours": {"Tl": "6 S (2 at 3.21 and 4 at 3.23 Å) [TlS₆ octahedron, angles 75 to 105°]", "Tm": "6 S (2 at 2.70 and 4 at 2.71 Å) [TmS₆ octahedron, angles 86 to 94°]", "Pa": "6 S at 2.73 Å [PaS₆ octahedron, angles 86 to 94°]", "S1": "2 Tm at 2.71 Å, 1 Pa at 2.73 Å and 2 Tl at 3.23 Å", "S2": "2 Tm at 2.70 and 2.71 Å, 1 Pa at 2.73 Å and 2 Tl at 3.21 and 3.23 Å"}, "shortest_distances_of_other_pairs_Å": {"Tl–Tl": 3.95, "Tm–Pa": 3.95, "Tm–Tm": 3.96}, "lowest_mixture_of_other_formulas": [{"formula": "TlTmS2", "space_group": "R-3m", "share_of_atoms": 0.727, "formation_energy_eV_per_atom": -1.743, "structure_is_from": "the Materials Project"}, {"formula": "PaS2", "space_group": "P-62m", "share_of_atoms": 0.273, "formation_energy_eV_per_atom": -1.935, "structure_is_by_analogy": true}], "energy_above_that_mixture_meV_per_atom": 40}, "notes_on_the_results": {"notes": ["Through its 6 S, Tl shares edges with 3 Tl, 4 Tm and 2 Pa, and corners with 4 Tm and 2 Pa. Through its 6 S, Tm shares edges with 4 Tl, 3 Tm and 3 Pa, and corners with 4 Tl. Through its 6 S, Pa shares edges with 4 Tl and 6 Tm, and corners with 4 Tl.", "The formation energy is relative to hcp Tl, hcp Tm (taken without spin, though weak 5d moments would lower that metal by about 25 meV per atom in r²SCAN with 4f frozen), tetragonal Pa and orthorhombic S₈.", "The magnetic order is undecided, since the lowest states are too close to rank with confidence.", "The band gap is indirect, from Γ to a point near k = (0.18, 1, −0.29). Both edges of the gap belong to the majority spin. The least direct gap within one spin lies at a point near k = (0.18, 1, −0.27). r²SCAN puts the filled 5f levels of protactinium too high and the empty ones too low, so the real gap may be much wider than r²SCAN's. Here k is in the reciprocal axes of the conventional cell.", "In VASP's r²SCAN, the gap with spin–orbit coupling is 0.57 eV, against 0.71 eV without it. Spin–orbit coupling changes the gap by at most a third, and on average narrows the direct gaps by under a third of the least one, so the bands are taken not to be inverted by it. Its band edges weren't searched for again with spin–orbit coupling, so its gap with that may be too wide."]}, "run_times": {"relaxation_and_ground_state": ["The learned potential PET-OMat, first guess at the structure, which DFT may not use (11 atoms): 7 s on 4 vCPUs (AMD EPYC).", "Our DFT code, r²SCAN+rVV10 single point, 4 runs (11 atoms): from 18 s (45 k-points, light settings) to 29 s (48 k-points, spin-polarised, light settings) on 4 vCPUs (Intel Xeon), summing to 1.7 min.", "Our DFT code, r²SCAN+rVV10 single point, 9 runs (spin-polarised): from 8 s (11 atoms, 4×4×4 k-mesh, light settings) to 61 s (44 atoms, 16 k-points, light settings) on 16 vCPUs (Intel Xeon), summing to 3.5 min.", "Our DFT code, r²SCAN+rVV10 relaxation, 4 runs (spin-polarised): from 20 s (11 atoms, 160 k-points, 2 steps) to 45 s (22 atoms, 80 k-points, 2 steps) on 16 vCPUs (Intel Xeon), summing to 2.0 min.", "Our DFT code, r²SCAN+rVV10 single point with band energies, 3 runs (11 atoms, 160 k-points, spin-polarised): from 14 s (bands at 25 k-points) to 1.8 min (bands at 130 k-points) on 16 vCPUs (Intel Xeon), summing to 2.7 min."]}}